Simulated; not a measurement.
{"formula": "Li5TlO4", "space_group": "P4_2/nmc", "property": "point defect", "of": {"defect": "Cl on O's site", "site": ["O", "8g", 0.25, 0.6359, 0.0238]}, "method": {"name": "r²SCAN supercell at one k-point, searched from several starting structures in PBEsol, relaxed in VASP, given its energies by single points in our DFT code, corrected for its size, and set against HSE06's band edges", "program": "VASP 6.6.1 for the supercells' structures, with our DFT code for their energies, our DFT code for the band edges and the permittivity, and pydefect 0.10.1 for the correction", "known_error": "Twenty donors' levels were 0.15 eV from measured ones on average, but the seven deeper than 0.1 eV were 0.4 off and the worst 1.4; formation energies were 0.5 eV off for Schottky and Frenkel pairs, nearly all in halides, and a like calculation of neutral oxygen vacancies was 0.8 eV off. All those tests but the oxygen vacancies' had VASP's energies for the supercells, and not our DFT code's. The cells weren't relaxed again in our DFT code, which would usually change the energies only slightly."}, "notes": ["Charges from +1 to −1 were calculated, in a supercell of 160 atoms whose images lie 9.4 Å apart. There, at one mean-value k-point, away from Γ, VASP relaxed twelve defect structures with PBEsol, and then, with r²SCAN, the best at each charge that the defect held. A relaxation stops, often at its first step in the second functional, once it is predicted to gain under 4 meV more in the first or 8 meV in the second, and that gain is counted. One that runs out of steps may have up to 50 meV left. The size correction (after Kumagai and Oba) uses a static permittivity of 9.1 to 12.4 by axis. Of three sites it is on the one that is lowest at a charge of +1, by 0.21 and 0.42 eV in PBEsol. Its other charges were started only there, and on another site its levels may differ.", "Only the nearest neighbours are listed, so longer bonds may be left out. In such a compound of Tl, HSE06's gap may be too wide as well as too narrow, and the levels' depths err with it. The edges' error also passes into the formation energies of charged states, and of those with a shallow or localised carrier.", "The remaining notes are on the crystal's structure and ground state.", "The gap in r²SCAN is typically 20 to 30% too narrow, by our tests."], "caution": "Some of these results are doubtful; see the notes after them.", "values": {"host_band_gap_eV": 3.3, "stable_charges": [1, 0], "further_charges_may_be_stable": true, "transition_levels": [{"charges": "+1/0", "above_valence_band_eV": null, "below_conduction_band_eV": null}], "formation_energy_with_fermi_level_at_valence_band_top_eV": {"+1": -1.17, "0": null}, "formation_energy_with_fermi_level_in_mid_gap_eV": 0.49, "growth_for_these_energies": {"favours_the_defect": "most", "chemical_potentials_from_elements_at_0_K_eV": {"Cl": -1.75, "O": -1.16}, "in_equilibrium_with": ["solid Li₂O from the Materials Project", "solid LiCl from the Materials Project", "solid TlCl from the Materials Project"]}, "unpaired_electrons": {"+1": 0, "0": 1}}, "structure": {"origin_choice": 2, "cell": {"a": 13.197, "c": 4.707}, "sites": [["Li", "2a", 0.75, 0.25, 0.75], ["Li", "2b", 0.75, 0.25, 0.25], ["Li", "4d", 0.25, 0.25, 0.1543], ["Li", "8f", -0.0113, 0.0113, 0.25], ["Li", "8f", 0.1204, 0.8796, 0.25], ["Li", "16h", 0.11, 0.1413, 0.6849], ["Tl", "8g", 0.25, 0.5231, 0.7113], ["O", "8g", 0.25, 0.1338, 0.9117], ["O", "8g", 0.25, 0.6359, 0.0238], ["O", "16h", 0.0101, 0.1143, 0.9699]], "relaxed_in": "r²SCAN", "starting_structure": "a measured one from the Crystallography Open Database"}, "ground_state": {"method": "r²SCAN", "program": "our DFT code", "energy_above_hull_meV_per_atom": 0, "magnetic_order": "none"}, "notes_on_the_results": {"notes": ["Aligned by the mean electrostatic potential, HSE06's valence-band top lies 0.77 eV below r²SCAN's, and its conduction-band bottom 0.30 eV above r²SCAN's, whose gap is 2.24 eV with the supercell's settings. These values leave out spin–orbit coupling, which hardly changes the ground state's gap. Unless it is said below, a deep level stays put while those edges move, so its depth changes by that edge's shift.", "The formation energies and levels are from single points in our DFT code with r²SCAN, at the same k-point, on the structures that VASP relaxed: the perfect cell's and the defect's at charges of +1, 0 and −1, and also as the trapped electron distorts it. The elements' energies are our DFT code's too, as the chemical potentials are. The structures, the spins, the orbitals that decide which states count and the relaxation that follows a capture are VASP's. So are r²SCAN's own gap and band edges above.", "It isn't known whether the defect can turn negative.", "At a charge of +1, it has 4 Li at 2.28 to 2.39 Å and 1 Tl at 2.63 Å, where O had 4 Li at 1.84 to 2.02 Å and 1 Tl at 2.09 Å, and lies 0.3 Å off the site, and one Tl atom has moved 0.8 Å away from the defect's site. At a charge of 0 the defect has the localised electron. 34% of its orbital is on one Tl, with 42% in all on three O and 7% on one Cl nearby. The Tl's 3 bonds to O, of 2.02 to 2.27 Å, lengthen by between 0.09 and 0.16 Å, and its bond to Cl, of 2.63 Å, lengthens by 0.04 Å. The Tl moves 0.22 Å relative to those neighbours.", "The following capture's numbers are only for information, and aren't settled, since the energy of one of its two charges isn't. At a charge of 0 the defect can capture a hole from the valence-band top, which frees 2.69 eV. The atoms then move, by 3.9 amu^½ Å in mass-weighted distance, and give 1.01 eV to phonons, so the emission peaks at 1.67 eV. Of that relaxation, 0.28 eV is the correction for the cell's size, mostly for the ions' polarisation beyond it. The motion and its forces are only those within the cell. By the forces that set off that motion, the phonons' mean energy is 60 meV, and so the Huang–Rhys factor is 17. That makes the band 0.58 eV wide at half its height in the cold, and 0.64 eV at 300 K. The two states' parabolas cross 0.69 eV up, which is the classical barrier to capture without light. Any error in HSE06's gap passes into these energies.", "At a charge of −1 the extra electrons spread widely from each of the search's usual starting structures that settled in PBEsol, whose conduction band lies too low. So four distorted starting structures were relaxed again at a k-point where that band lies 0.53 eV higher. None gave a settled structure with those electrons localised in the gap. A DX centre isn't ruled out.", "At a charge of 0 the electron is loosely trapped. In our tests such ones came out up to 1.1 eV deeper than in HSE06, so that charge's energy and levels aren't settled.", "These numbers aren't settled, and are only for information. With the Fermi level at the valence-band top, the formation energy came out at 1.52 eV at a charge of 0. A localised carrier's energy is from an orbital of the distorted cell without it, and moves with its band edge from r²SCAN to HSE06. Counted from the valence-band top, the runs put the level (+1/0) at 2.69 eV.", "Cl₂ and O₂ are taken as no richer than at 1000 K and 1 bar, and all else is at 0 K. With the Fermi level less than 1.17 eV above the valence-band top its energy is below zero, so it would form until it had pushed the Fermi level back. The supercell's shape and volume were held, and the strain around this Cl reaches its images, so the formation energies may be too high or too low."]}, "run_times": {"this_property": ["Our DFT code, HSE06 single point with band energies (80 atoms, 12 k-points, bands at 2 k-points): 6.7 min on 32 vCPUs (Intel Xeon).", "Our DFT code, r²SCAN single point with band energies (80 atoms, 32 k-points, bands at 4 k-points): 31 s on 16 vCPUs (Intel Xeon).", "Our DFT code, r²SCAN DFPT Γ-point phonons, permittivity and Born charges with their ground state (80 atoms, 16 k-points, further k-points of its own for the field's response): 6.9 min on 16 vCPUs (Intel Xeon).", "pydefect, finite-size charge corrections, 16 runs: 3 to 7 s each on 4 vCPUs (AMD EPYC), summing to 68 s.", "Our DFT code, r²SCAN single point, 5 runs (160 atoms, 1 k-point): from 54 s to 5.6 min (both of those: charged cell) on 4 vCPUs (Intel Xeon), summing to 14 min.", "Our DFT code, r²SCAN single point with band energies (80 atoms, 32 k-points, bands at 12 k-points): 81 s on 4 vCPUs (Intel Xeon).", "Its runs, timed or not, include those on the perfect crystal, and any on an element, but not those behind its hull of competing phases."]}}